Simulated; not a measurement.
{"formula": "SnNbMoO6", "space_group": "P4_2nm", "property": "infrared spectrum", "method": {"name": "r²SCAN+U (U = 2.7 eV on Mo), from the harmonic vibrations at Γ and the Born charges, with those charges from Berry phases, and with the electronic permittivity in HSE06", "program": "dft", "known_error": "In our tests of r²SCAN on 200 measured infrared and Raman lines of 41 crystals, half of the frequencies were within 1.6% and nine in ten within 7%, soft ones worst, but no intensity was compared with a measurement; none of those tests was on a magnet."}, "notes": ["In our tests HSE06's electronic permittivity was 5% below the measured one in MnO, and 7 to 25% below PBEsol+U's in four oxides.", "By symmetry, the optical modes are 3B1 + 9B2, seen in Raman spectra alone; 8A1 + 14E, seen in both Raman and infrared spectra; and 3A2, seen in neither.", "Only a few kinds of bond are examined in naming a mode's motion, so it may also stretch others.", "The lines are at their harmonic, transverse frequencies. Stability away from Γ wasn't calculated. Intensities are areas, averaged over directions and for a mole of the formula as it's written. A relative one has the largest as 100, and is null where symmetry forbids the line. Brackets give the direction of the field that is absorbed. Only the main shares of the kinetic energy are given.", "The values leave out spin–orbit coupling.", "The remaining notes are on the crystal's structure and ground state.", "The gap in r²SCAN+U may be too narrow, but a U on Mo or W can also open a gap in a crystal that is really a metal.", "r²SCAN+U can choose the wrong magnetic order, or give one to a crystal that really has none."], "values": {"infrared_active_lines": 22, "strongest_line_cm-1": 383, "its_intensity_km_per_mol": 3624, "total_intensity_km_per_mol": 11456, "highest_polar_longitudinal_frequency_cm-1": 768, "lines": [{"frequency_cm-1": 87, "symmetry": "E (⊥ c)", "relative_intensity": 0, "raman_active": true, "kinetic_energy": "Sn 49%, Nb 44%"}, {"frequency_cm-1": 128, "symmetry": "B1", "relative_intensity": null, "raman_active": true, "kinetic_energy": "O 100%"}, {"frequency_cm-1": 140, "symmetry": "E (⊥ c)", "relative_intensity": 0, "raman_active": true, "kinetic_energy": "Mo 60%, Sn 17%"}, {"frequency_cm-1": 158, "symmetry": "B2", "relative_intensity": null, "raman_active": true, "kinetic_energy": "Sn 44%, Mo 31%, Nb 17%"}, {"frequency_cm-1": 214, "symmetry": "E (⊥ c)", "relative_intensity": 7, "raman_active": true, "kinetic_energy": "Sn 50%, Mo 26%, O 24%"}, {"frequency_cm-1": 219, "symmetry": "A2", "relative_intensity": null, "raman_active": false, "kinetic_energy": "O 100%"}, {"frequency_cm-1": 226, "symmetry": "A2", "relative_intensity": null, "raman_active": false, "kinetic_energy": "O 100%"}, {"frequency_cm-1": 234, "symmetry": "E (⊥ c)", "relative_intensity": 9, "raman_active": true, "kinetic_energy": "Nb 56%, Mo 22%, O 19%"}, {"frequency_cm-1": 249, "symmetry": "E (⊥ c)", "relative_intensity": 18, "raman_active": true, "kinetic_energy": "O 65%, Nb 16%"}, {"frequency_cm-1": 252, "symmetry": "B2", "relative_intensity": null, "raman_active": true, "kinetic_energy": "Nb 51%, Mo 31%, O 18%"}, {"frequency_cm-1": 261, "symmetry": "B2", "relative_intensity": null, "raman_active": true, "kinetic_energy": "Sn 45%, Mo 26%"}, {"frequency_cm-1": 275, "symmetry": "A1 (∥ c)", "relative_intensity": 2, "raman_active": true, "kinetic_energy": "Mo 52%, Sn 44%"}, {"frequency_cm-1": 279, "symmetry": "E (⊥ c)", "relative_intensity": 27, "raman_active": true, "kinetic_energy": "O 89%"}, {"frequency_cm-1": 291, "symmetry": "E (⊥ c)", "relative_intensity": 2, "raman_active": true, "kinetic_energy": "O 41%, Nb 29%"}, {"frequency_cm-1": 298, "symmetry": "E (⊥ c)", "relative_intensity": 14, "raman_active": true, "kinetic_energy": "O 49%, Mo 29%"}, {"frequency_cm-1": 299, "symmetry": "A1 (∥ c)", "relative_intensity": 7, "raman_active": true, "kinetic_energy": "Nb 72%, Sn 18%"}, {"frequency_cm-1": 301, "symmetry": "B1", "relative_intensity": null, "raman_active": true, "kinetic_energy": "O 100%"}, {"frequency_cm-1": 375, "symmetry": "B1", "relative_intensity": null, "raman_active": true, "kinetic_energy": "O 100%"}, {"frequency_cm-1": 383, "symmetry": "A1 (∥ c)", "relative_intensity": 100, "raman_active": true, "kinetic_energy": "O 76%"}, {"frequency_cm-1": 385, "symmetry": "A2", "relative_intensity": null, "raman_active": false, "kinetic_energy": "O 100%"}, {"frequency_cm-1": 422, "symmetry": "E (⊥ c)", "relative_intensity": 0, "raman_active": true, "kinetic_energy": "O 94%"}, {"frequency_cm-1": 441, "symmetry": "E (⊥ c)", "relative_intensity": 14, "raman_active": true, "kinetic_energy": "O 97%"}, {"frequency_cm-1": 461, "symmetry": "B2", "relative_intensity": null, "raman_active": true, "kinetic_energy": "O 92%"}, {"frequency_cm-1": 474, "symmetry": "E (⊥ c)", "relative_intensity": 32, "raman_active": true, "kinetic_energy": "O 93%"}, {"frequency_cm-1": 500, "symmetry": "E (⊥ c)", "relative_intensity": 2, "raman_active": true, "kinetic_energy": "O 96%"}, {"frequency_cm-1": 500, "symmetry": "A1 (∥ c)", "relative_intensity": 0, "raman_active": true, "kinetic_energy": "O 99%"}, {"frequency_cm-1": 517, "symmetry": "E (⊥ c)", "relative_intensity": 48, "raman_active": true, "kinetic_energy": "O 96%", "motion": "stretches Nb–O and Sn–O"}, {"frequency_cm-1": 544, "symmetry": "B2", "relative_intensity": null, "raman_active": true, "kinetic_energy": "O 96%", "motion": "stretches Sn–O"}, {"frequency_cm-1": 544, "symmetry": "A1 (∥ c)", "relative_intensity": 1, "raman_active": true, "kinetic_energy": "O 98%"}, {"frequency_cm-1": 598, "symmetry": "A1 (∥ c)", "relative_intensity": 0, "raman_active": true, "kinetic_energy": "O 100%", "motion": "stretches Nb–O and Sn–O"}, {"frequency_cm-1": 611, "symmetry": "B2", "relative_intensity": null, "raman_active": true, "kinetic_energy": "O 96%", "motion": "stretches Nb–O"}, {"frequency_cm-1": 618, "symmetry": "E (⊥ c)", "relative_intensity": 30, "raman_active": true, "kinetic_energy": "O 96%", "motion": "stretches Sn–O and Nb–O"}, {"frequency_cm-1": 645, "symmetry": "B2", "relative_intensity": null, "raman_active": true, "kinetic_energy": "O 90%", "motion": "stretches Sn–O"}, {"frequency_cm-1": 677, "symmetry": "A1 (∥ c)", "relative_intensity": 2, "raman_active": true, "kinetic_energy": "O 98%", "motion": "stretches Sn–O and Nb–O"}, {"frequency_cm-1": 702, "symmetry": "B2", "relative_intensity": null, "raman_active": true, "kinetic_energy": "O 86%", "motion": "stretches Nb–O"}, {"frequency_cm-1": 767, "symmetry": "A1 (∥ c)", "relative_intensity": 0, "raman_active": true, "kinetic_energy": "O 100%", "motion": "stretches Nb–O and Sn–O"}, {"frequency_cm-1": 786, "symmetry": "B2", "relative_intensity": null, "raman_active": true, "kinetic_energy": "O 98%", "motion": "stretches Nb–O and Sn–O"}]}, "structure": {"cell": {"a": 4.781, "c": 9.5}, "sites": [["Sn", "2a", 0, 0, 0], ["Nb", "2a", 0, 0, 0.3359], ["Mo", "2a", 0, 0, 0.6672], ["O", "4c", 0.1876, 0.1876, 0.1716], ["O", "4c", 0.196, 0.196, 0.4889], ["O", "4c", 0.202, 0.202, 0.8376]], "relaxed_in": "r²SCAN+U (U = 2.7 eV on Mo)", "starting_structure": "a calculated one from the Alexandria database"}, "ground_state": {"method": "r²SCAN+U", "program": "dft", "energy_above_hull_meV_per_atom": 16, "magnetic_order": "antiferromagnetic"}, "notes_on_the_results": {"notes": ["The Born charges, as means over directions and each element's atoms, are 4.73 for Sn, 7.32 for Nb, 3.38 for Mo and −2.57 for O. A line's dipole needn't follow from the mean Born charges, since their principal values run from 2.63 to 3.79 for Mo and from −4.39 to −1.18 for O."]}, "run_times": {"this_property": ["r²SCAN+U finite-difference Γ-point phonons with their ground state (18 atoms, 64 k-points, spin-polarised): 9.7 min on 16 vCPUs (Intel Xeon).", "r²SCAN+U single point with Berry-phase polarisation, 7 runs (18 atoms, 108 k-points, spin-polarised): 49 to 63 s each on 4 vCPUs (Intel Xeon), summing to 6.2 min.", "r²SCAN+U single point with Berry-phase polarisation, 15 runs (18 atoms, 108 k-points, spin-polarised): 8 to 46 s each on 16 vCPUs, summing to 5.3 min.", "HSE06 single point (18 atoms, 18 k-points, spin-polarised): 46 s on 16 vCPUs (Intel Xeon).", "HSE06 DFPT permittivity and Born charges with their ground state (18 atoms, 18 k-points, further k-points of its own for the field's response, spin-polarised): 13 min on 16 vCPUs (Intel Xeon).", "Together these used 8.2 vCPU-hours."]}}